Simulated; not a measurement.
{"formula": "Mg2Co5ZnB2", "space_group": "P4/mbm", "property": "plasma frequency and Fermi velocity", "method": {"name": "r²SCAN", "program": "The DFT code and BoltzTraP2 26.3.1", "known_error": "In our tests on 28 metals, its plasma frequencies missed the measured ones by 13% in the median and were mostly too high, most of all in the magnets Fe and FeSn, at 1.7 and 2.6 times the measured."}, "notes": ["BoltzTraP2 interpolated the bands from 1122 irreducible k-points. The sums over the Fermi surface are at 300 K, without spin–orbit coupling, averaged over magnetic domains. The plasma frequency is Drude's, unscreened. All electrons are taken to have one mean free path λ, which isn't calculated. Correlations that make electrons heavier are left out.", "These are the figures of the magnetic order that is given, and can change much with that order.", "The remaining notes are on the crystal's structure and ground state.", "r²SCAN puts the magnetic metals Cr, Fe and Co too low in energy beside many of their compounds, so one that has been made can seem unstable, most of all where that element is among its competing phases.", "r²SCAN can give a metal moments that are too large, or that the real one lacks, and can choose the wrong order."], "caution": "The crystal's structure or ground state is in some doubt; see the notes after the results.", "values": {"plasma_frequency_eV": 2.25, "rms_fermi_velocity_1e5_m_per_s": 2.29, "resistivity_times_mean_free_path_1e-16_ohm_m2": 26.1, "lowest_plasma_frequency_eV": 1.98, "highest_plasma_frequency_eV": 2.7, "resistivity_times_mean_free_path_along_best_axis_1e-16_ohm_m2": 18.7, "resistivity_times_mean_free_path_along_worst_axis_1e-16_ohm_m2": 32.4, "spin_polarisation_of_current_percent": 41}, "structure": {"cell": {"a": 8.774, "c": 2.799}, "sites": [["Mg", "4g", 0.1764, 0.6764, 0], ["Co", "2c", 0, 0.5, 0.5], ["Co", "8j", 0.0684, 0.2221, 0.5], ["Zn", "2a", 0, 0, 0], ["B", "4g", 0.3782, 0.8782, 0]], "relaxed_in": "r²SCAN", "starting_structure": "a calculated one from the Alexandria database"}, "ground_state": {"method": "r²SCAN", "program": "dft", "energy_above_hull_meV_per_atom": 52, "magnetic_order": "ferrimagnetic", "kind_of_order_is_decided_in_this_method": false}, "notes_on_the_results": {"notes": ["The plasma frequency is 1.98 eV in the ab plane and 2.70 along c, with a root mean square of 2.25.", "The resistivity times λ is 32.4 × 10⁻¹⁶ Ω m² in the ab plane and 18.7 along c, with a harmonic mean of 26.1.", "The mean plasma frequency is 1.89 eV for the majority spin and 1.22 eV for the minority spin, which add in squares. In these sums the two spins have 0.18 and 0.21 states per eV and atom, with root-mean-square velocities of 2.84 and 1.69 × 10⁵ m/s. With one relaxation time, the current's spin polarisation is 41%, in favour of the majority spin.", "The remaining notes are on the crystal's structure and ground state.", "The magnetic order is undecided, since the lowest states are too close to rank with confidence.", "In its magnetic order, a distortion strains the crystal by up to 1.7% and shifts atoms by up to 0.10 Å, which is averaged out in the structure that is given."]}, "run_times": {"this_property": ["r²SCAN single point with band energies, 10 runs (20 atoms, 384 k-points, spin-polarised): from 45 s (bands at 78 k-points) to 98 s (bands at 320 k-points) on 16 vCPUs (AMD EPYC), summing to 13 min.", "BoltzTraP2, band interpolation and Boltzmann transport, 4 runs (20 atoms): from 5 s (23 bands, 78 irreducible k-points) to 15 s (24 bands, 1,122 irreducible k-points) on 4 vCPUs (AMD EPYC), summing to 32 s.", "Together these used 3.5 vCPU-hours."]}}